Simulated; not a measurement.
{"formula": "C13H7Cl3O2", "space_group": "P-1", "property": "orbital make-up of the electronic states", "method": {"name": "r²SCAN+rVV10, with Löwdin's projections of the states", "program": "our DFT code", "known_error": "In our tests on 61 crystals, our DFT code and VASP agreed within 0.05 eV on a centre and 1 point on a share nine times in ten, but another choice of orbitals often changes a share by 10 to 60% of itself, and typically moves a centre by 0.1 eV, or by 0.3 for an early metal's d and 0.7 for a metal's p."}, "notes": ["Our DFT code projects the states on free atoms' orbitals, made orthogonal by Löwdin's method, and our own script averages over energy, so counts and shares are approximate.", "A shell's centre is the mean energy of the middle 80% of its filled states, over all its element's atoms, and its marks are the means around their 10% and 90% points. Its count includes its share of the bonds, so a formally empty shell has one too.", "What a shell has below the lowest energy that is counted, as in the 2s bands of N, O and F, is left out, so its count can be short.", "Energies are from the valence-band top, and states are counted down to −12 eV. A shell may have gaps between its marks, so its centre is a mean and needn't be a level. Weight in a distant band can pull a mark far out, and the centre too.", "The shares of the highest filled and the lowest empty state are means over any states that are degenerate with them. Those within 0.3 eV can differ, since a flatter band nearby can outweigh that state.", "The rest of the states lies in shells that aren't named, such as most elements' outer s, or in no orbital, as between the atoms.", "The remaining notes are on the crystal's structure and ground state.", "In a crystal of molecules, the gap in r²SCAN+rVV10 was typically 35 to 45% narrower than by G₀W₀ in our tests."], "structure": {"cell": {"a": 7.074, "b": 7.857, "c": 11.583, "alpha": 95, "beta": 100.4, "gamma": 106.04}, "sites": [["C", "2i", 0.0211, 0.3648, 0.1085], ["C", "2i", 0.0776, 0.2555, 0.0297], ["C", "2i", 0.1032, 0.6171, 0.2705], ["C", "2i", 0.1672, 0.4965, 0.1922], ["C", "2i", 0.2264, 0.0411, 0.5969], ["C", "2i", 0.2244, 0.8782, 0.5385], ["C", "2i", 0.2542, 0.1897, 0.5381], ["C", "2i", 0.2495, 0.8631, 0.422], ["C", "2i", 0.2841, 0.1789, 0.4228], ["C", "2i", 0.2825, 0.0156, 0.3661], ["C", "2i", 0.2815, 0.2799, 0.0351], ["C", "2i", 0.3712, 0.5187, 0.1957], ["C", "2i", 0.4295, 0.4107, 0.117], ["H", "2i", 0.0336, 0.8474, 0.0353], ["H", "2i", 0.1369, 0.6519, 0.8944], ["H", "2i", 0.2022, 0.05, 0.6866], ["H", "2i", 0.2493, 0.3152, 0.5824], ["H", "2i", 0.3084, 0.2947, 0.3769], ["H", "2i", 0.4124, 0.5711, 0.8802], ["H", "2i", 0.4846, 0.6227, 0.2589], ["O", "2i", 0.0609, 0.3602, 0.7436], ["O", "2i", 0.2577, 0.7053, 0.3652], ["Cl", "2i", 0.1883, 0.6912, 0.6095], ["Cl", "2i", 0.327, 0.9979, 0.2244], ["Cl", "2i", 0.3527, 0.1393, 0.9395]], "relaxed_in": "r²SCAN+rVV10", "starting_structure": "a measured one from the Crystallography Open Database"}, "values": {"filled_shells": {"C 2p": {"electrons_per_atom": 2.7, "centre_eV": -4.68, "lower_mark_eV": -9.4, "upper_mark_eV": -0.6}, "H 1s": {"electrons_per_atom": 0.7, "centre_eV": -5.5, "lower_mark_eV": -9.6, "upper_mark_eV": -3.1}, "O 2p": {"electrons_per_atom": 4.5, "centre_eV": -4.05, "lower_mark_eV": -8.4, "upper_mark_eV": -1.1}, "Cl 3p": {"electrons_per_atom": 5.1, "centre_eV": -2.92, "lower_mark_eV": -6.3, "upper_mark_eV": -1.1}}, "shares_within_0.3_eV_of_the_valence_band_top_percent": {"C 2p": 69, "Cl 3p": 25, "O 2p": 5, "the rest": 1}, "shares_within_0.3_eV_of_the_conduction_band_bottom_percent": {"C 2p": 75, "O 2p": 17, "Cl 3p": 3, "the rest": 5}, "shares_of_the_highest_filled_state_percent": {"C 2p": 68, "O 2p": 16, "Cl 3p": 14, "the rest": 2}, "shares_of_the_lowest_empty_state_percent": {"C 2p": 75, "O 2p": 15, "Cl 3p": 4, "the rest": 6}}, "ground_state": {"method": "r²SCAN+rVV10", "program": "our DFT code", "energy_above_hull_meV_per_atom": 270, "magnetic_order": "none"}, "run_times": {"this_property": ["Our DFT code, r²SCAN+rVV10 single point with density of states (50 atoms, 48 k-points, 360-point k-mesh for the density of states): 2.0 min on 16 vCPUs (AMD EPYC)."]}}